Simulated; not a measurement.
{"formula": "CdZn3Se4", "space_group": "Amm2", "property": "point defect", "of": {"defect": "Li on Zn's site", "site": ["Zn", "2a", 0, 0, 0.4969]}, "method": {"name": "HSE06 supercell at one k-point, with the atoms held where r²SCAN+rVV10 left them after a search in PBEsol, and corrected for its size", "program": "VASP 6.6.1, with our DFT code for the band gap and the permittivities, and pydefect 0.10.1 for the correction"}, "notes": ["Only the nearest neighbours are listed, so longer bonds may be left out.", "A shallow level's depth isn't the hybrid's own, since the model takes its mass and permittivity from the study in r²SCAN.", "The remaining notes are on the crystal's structure and ground state.", "The gap in r²SCAN+rVV10 is typically 20 to 30% too narrow, by our tests."], "caution": "Some of these results are doubtful; see the notes after them.", "structure": {"cell": {"a": 4.057, "b": 8.147, "c": 11.548}, "sites": [["Cd", "2a", 0, 0, 0], ["Zn", "2a", 0, 0, 0.4969], ["Zn", "4e", 0.5, 0.2486, 0.2477], ["Se", "2b", 0.5, 0, 0.3722], ["Se", "2b", 0.5, 0, 0.8606], ["Se", "4d", 0, 0.2381, 0.6284]], "relaxed_in": "r²SCAN+rVV10", "starting_structure": "a calculated one from the Materials Project"}, "values": {"host_band_gap_eV": 2.03, "stable_charges": [0, -1], "transition_levels": [{"charges": "0/-1", "above_valence_band_eV": 0.06, "below_conduction_band_eV": 1.97, "kind": "shallow acceptor"}]}, "ground_state": {"method": "r²SCAN+rVV10", "program": "our DFT code", "energy_above_hull_meV_per_atom": 19, "magnetic_order": "none"}, "notes_on_the_results": {"notes": ["Charges from +1 to −1 were calculated, in a supercell of 48 atoms whose images lie 10.8 Å apart. There, at one mean-value k-point, away from Γ, VASP relaxed ten defect structures with PBEsol, and then, with r²SCAN+rVV10, the best at each charge that the defect held. A relaxation stops, often at its first step in the second functional, once it is predicted to gain under 4 meV more in the first or 8 meV in the second, and that gain is counted. One that runs out of steps may have up to 50 meV left. The size correction (after Kumagai and Oba) uses a static permittivity of 9.6 to 9.7 by axis. Of two sites it is on the one that is lowest at a charge of −1, by 0.08 eV in PBEsol. Its other charges were started only there, and on another site its levels may differ.", "VASP then ran HSE06 on two of the defect's structures and on the perfect cell, with the atoms held. Those are the states that were stable in r²SCAN or might become so, and the hybrid hasn't tested any other charge. The valence-band top is the perfect cell's highest level, moved by r²SCAN's step from its k-point to the true top, and the gap of 2.0 eV is HSE06's by our DFT code.", "As the Fermi level rises through the gap, the defect's charge goes from 0 to −1. (0/−1) is shallow: no deeper state of its hole was found, and a hydrogen-like model with a calculated band mass of 0.4 free-electron masses binds it by roughly 0.058 eV. No positive state was found to be stable in the gap.", "Counting from the valence-band top, the study from r²SCAN+rVV10's energies, in the same gap, has (0/−1) shallow, about 0.058 eV from the valence-band top by a hydrogen-like model.", "At a charge of −1, it has 4 Se at 2.50 to 2.54 Å, where Zn had 4 Se at 2.48 Å.", "In HSE06 some of the charge is in a band at a charge of 0, so that state is left out.", "These further numbers aren't settled. A state at a charge of 0 isn't counted, since some of the charge is in a band. If it is counted, then by HSE06's own states, at 0 and −1, (0/−1) lies 0.12 eV above the valence-band top. The energy of so spread a hole depends on the cell. At its one k-point, the perfect crystal's highest filled level lies 0.18 eV below the valence-band top, and the hole gains up to 0.11 eV by exchange with itself.", "The remaining notes are on the crystal's structure and ground state.", "Another structure of this formula, one from the Materials Project in space group P-43m, lies 6 meV per atom below the crystal."], "on_the_method": {"known_error": "Only two deep acceptors' levels were checked, which were 0.06 and 0.13 eV deeper than measured."}}, "run_times": {"this_property": ["Our DFT code, r²SCAN single point, 2 runs (8 atoms): 9 s (54 k-points) and 20 s (224 k-points) on 4 vCPUs (AMD EPYC).", "Our DFT code, r²SCAN single point with band energies, 2 runs (8 atoms, 54 k-points): 8 s (bands at 4 k-points) and 14 s (bands at 76 k-points) on 4 vCPUs (AMD EPYC).", "Our DFT code, HSE06 single point (8 atoms, 54 k-points): 24 s on 16 vCPUs (AMD EPYC).", "Our DFT code, r²SCAN single point with band energies (8 atoms, 96 k-points, bands at 4 k-points): 11 s on 4 vCPUs (Intel Xeon).", "Our DFT code, r²SCAN DFPT Γ-point phonons, permittivity and Born charges with their ground state (8 atoms, 80 k-points, 539-point k-mesh for the density and further k-points of its own for the field's response): 2.6 min on 16 vCPUs (Intel Xeon).", "pydefect, finite-size charge corrections, 10 runs: 2 to 4 s each on 4 vCPUs (Intel Xeon), summing to 24 s.", "Its runs, timed or not, include those on the perfect crystal, and the semilocal search for the defect's structures."]}}